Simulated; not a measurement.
{"formula": "BeCdSn2As4", "space_group": "I-4", "property": "surface energy and band edges", "of": {"face": "(1 2 1)", "terminations": ["half a plane of As, with Sn at 0.15 Å beneath it as cut", "half a plane of As, with Sn at 0.49 Å beneath it as cut"]}, "method": {"name": "r²SCAN+rVV10 on a slab, with HSE06 for the band edges that are marked so", "program": "dft", "known_error": "In our tests on ten faces, ionisation energies were on average 0.4 eV off in HSE06 and 0.8 in r²SCAN, and up to 1.1 and 1.7 too low (MgO), and seven faces' affinities 0.3 and 0.4 eV off on average, and up to 0.9 and 1.2; the surface energy is untested."}, "notes": ["The cut leaves half of one plane on each side, and a face that ends in a whole plane can have very different values.", "The cut breaks 5.1 Sn–As (2.60 to 2.64 Å), 3.2 Cd–As (2.61 Å) and 1.9 Be–As (2.28 Å) bonds per nm², for the two new faces together.", "The slab's two sides differ, so its energy and stress are their means, and any pair of numbers is in the order of the terminations.", "The slab is bare and stoichiometric. A learned potential (PET-OMat) chose its cut and starting positions, from which r²SCAN+rVV10 relaxed it, with its middle held. A reconstruction may have been missed.", "The remaining notes are on the crystal's structure and ground state.", "With spin–orbit coupling a gap in r²SCAN+rVV10 is usually too narrow, so it needn't be nearer the real one than the gap without."], "caution": "Some of these results are doubtful; see the notes after them.", "values": {"mean_surface_energy_J_per_m2": 0.82, "ionisation_energy_eV": [4.77, 4.71], "electron_affinity_eV": [4.28, 4.22], "ionisation_energy_hse06_eV": [4.88, 4.82], "electron_affinity_hse06_eV": [4.04, 3.98], "mean_tensile_surface_stress_averaged_over_directions_N_per_m": 1.1, "outer_atoms_move_out_from_slab_middle_A": [{"As": 0.1}, {"As": -0.35}]}, "structure": {"cell": {"a": 5.817, "c": 11.733}, "sites": [["Be", "2a", 0, 0, 0], ["Cd", "2c", 0, 0.5, 0.25], ["Sn", "2b", 0, 0, 0.5], ["Sn", "2d", 0, 0.5, 0.75], ["As", "8g", 0.2238, 0.2248, 0.8854]], "relaxed_in": "r²SCAN+rVV10", "starting_structure": "a calculated one from the Open Quantum Materials Database", "slab": {"atoms": 112, "thickness_A": 17.8, "surface_cell": {"a": 10.91, "b": 14.33, "gamma": 89.6}}}, "ground_state": {"method": "r²SCAN+rVV10", "program": "dft", "energy_above_hull_meV_per_atom": 22, "magnetic_order": "none"}, "notes_on_the_results": {"notes": ["Relaxing forms new As–As bonds of 2.47 Å.", "It moves As atoms by up to 1.9 Å, so the values are of a face that has rearranged, and may no longer end as it was cut.", "The values leave out spin–orbit coupling, which takes the crystal's gap from 0.49 to 0.39 eV, and can move both band edges.", "Another cut of this face gives 0.77 J/m², as the mean of its two sides.", "The remaining notes are on the crystal's structure and ground state.", "In r²SCAN+rVV10, a gap as narrow as this crystal's is often half the real one, or less."]}, "run_times": {"this_property": ["The learned potential PET-OMat, first guess at the structure, which DFT may not use (8 atoms): 11 s on 4 vCPUs (AMD EPYC).", "The learned potential PET-OMat, screening and relaxations of candidate slabs, 3 runs (at most 128 atoms): from 60 s (1 face) to 8.2 min (14 faces) on 16 vCPUs, summing to 11 min.", "r²SCAN+rVV10 single point, 35 runs: from 11 s (8 atoms, 168 k-points) to 8.6 min (64 atoms, 50 k-points, cell with vacuum) on 16 vCPUs (Intel Xeon), summing to 92 min.", "r²SCAN+rVV10 single point, 2 runs (8 atoms): 53 s (140 k-points) and 54 s (150 k-points) on 4 vCPUs (Intel Xeon).", "r²SCAN+rVV10 relaxation in a fixed cell, 9 runs (cell with vacuum): from 1.7 min (48 atoms, 8 k-points, 6 steps) to 6.4 min (64 atoms, 21 k-points, 6 steps) on 16 vCPUs, summing to 34 min.", "r²SCAN+rVV10 single point with band energies, 3 runs (cell with vacuum): from 3.2 min (56 atoms, 12 k-points, bands at 17 k-points) to 7.7 min (112 atoms, 6 k-points, bands at 14 k-points) on 16 vCPUs (Intel Xeon), summing to 17 min.", "r²SCAN+rVV10 single point with band energies, 2 runs (8 atoms, bands at 1 k-point): 16 s (75 k-points) and 20 s (5×5×5 k-mesh) on 4 vCPUs (Intel Xeon).", "HSE06 single point with band energies (8 atoms, 75 k-points, bands at 1 k-point): 22 s on 16 vCPUs (Intel Xeon).", "HSE06 single point, 4 runs (cell with vacuum): from 4.1 min (40 atoms, 6 k-points) to 20 min (80 atoms, 4 k-points) on 16 vCPUs (Intel Xeon), summing to 47 min.", "Together these used 54 vCPU-hours.", "These runs were for 7 cuts of its faces together."]}}